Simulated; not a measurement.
{"property": "hyperfine couplings of a paramagnetic defect, as ESR and ENDOR would see them", "host": "hafnon, HfSiO₄", "formula": "HfSiO4", "defect": "Si on a site of Hf", "symbol": "Si_Hf", "charge": 1, "spin_S": "1/2", "method": "Every coupling is calculated by DFT, and not measured, in the plane-wave PAW program VASP 6.6.1 (a patched build), with the tensors as in Szász, Hornos, Marsman and Gali (Phys. Rev. B 88, 075202). Each is under its method's name: the screened hybrid HSE06; DD-PBE0, an unscreened hybrid with a share of 1/ε∞ = 0.269 of exact exchange (with ε∞ from r²SCAN in our DFT code); the meta-GGA r²SCAN; or the GGA PBEsol. With less exact exchange a trapped carrier tends to spread further. The cell has 180 sites, on r²SCAN's lattice from our DFT code, with the Γ point alone, a cutoff of 400 eV and the PAW files Hf_sv, O and Si_GW. The starting structure and the spin came from an earlier search over sites, shapes and spins, in r²SCAN and HSE06 in our DFT code. HSE06 relaxed it at that spin, aiming at forces under 0.05 eV/Å. Each method was then made self-consistent at that one structure and spin, from HSE06's orbitals. The contact term includes VASP's perturbative term for the core's polarisation at O, which VASP finds with a GGA's potential in every method. It leaves out the frozen core's polarisation at Hf and Si. No quadrupole coupling is given for Hf, as the field gradient there depends too much on the PAW file or on spin–orbit coupling. The calculation is scalar-relativistic, with no spin–orbit coupling, and so has no g shift and no orbital term. It has no vibrations either. Nuclear spins, moments and abundances are from EasySpin's table, after Stone (IAEA INDC(NDS)-0658 and 0650).", "lab_check": "For nuclei other than transition-metal guests' own, the method passed its check against 73 measured couplings of 45 centres: HSE06's median error in a coupling's size was 7%, with 65 within 30%. DD-PBE0's was 7%, r²SCAN's 10% and PBEsol's 19%. HSE06's median error in 16 measured quadrupole couplings' sizes was 8%, and 58 of 71 centres had the point group of their source's model. Signs weren't checked, and many of the measured values were read from abstracts or from others' tables. Another 8 measured centres have no finished calculation.", "known_error": "In tests in HSE06 on a few centres, the largest coupling of the atom with the most spin changed by up to 7% in a cell twice as large (5 centres, in SiC, AlN, Si₃N₄ and HfO₂), by up to 3% with a higher cutoff and finer grids (9 centres), and by under 1% when relaxed further (10). In the first two of those tests, weaker couplings changed by up to 11% and 6%. All of those were at the Γ point. For five more centres in smaller cells of InGaZnO₄, In₂O₃ and ZnO, three of them at a mean-value point, the higher cutoff and finer grids changed none by over 4%. In narrower gaps the spin reaches further, and the errors are larger: for Se⁺ in Si, in PBEsol, 512 sites on a mesh changed the nearest Si's coupling by about 20%, and a weaker one by over a factor of two. Each PAW file was tested on a few small radicals or free ions, against all-electron X2C in PySCF in the same functional, with the coupling's operator by our own code. Each isotope below has VASP's error in a for the worst test with s-like spin, and for the worst with pure p or d spin, whose a comes from polarisation alone, where there was such a test. Those errors are percentages of the all-electron HSE06 value, and a positive one lies on the side away from zero. With p or d spin, much of r²SCAN's and PBEsol's difference from HSE06 in a is this error in the core's treatment, so b and the atoms' spins compare the functionals more fairly. The field gradients weren't tested in that way. Quadrupole couplings of B, Zn, Ga, Ge and In may be somewhat off. Searching 61 defects again, with three times the random moves, found a lower state at 7 of their 183 stable charges (4%).", "definitions": "Couplings are for H = S·A·I, with the state's whole spin S, and include the sign of the isotope's magnetic moment. The isotropic part a is the contact term. The axial part b is half of the dipolar principal value of largest size, so an axial tensor has a + 2b along its axis and a − b across it. At g = 2, 28.0 MHz splits a line by 1 mT. Vzz is the electric field gradient's principal value of largest size, and η is |Vxx − Vyy|/|Vzz|. In the methods other than HSE06, b and Vzz are from the principal values whose axes lie nearest to HSE06's. An atom's spin is the net spin, in electrons, of all the space that is nearer to it than to any other atom, so a vacancy's is shared among its neighbours. The parts by angular momentum are those within its PAW sphere, which misses much of a diffuse orbital and can take in some of a neighbour's. Places are in Å from the defect's middle. They and the axes are in the Cartesian frame of the primitive cell below. A small v is a vacancy.", "notes": ["The search met a lower state, at this charge or another, in which the host had rearranged further or another defect had formed. That state wasn't taken as a start."], "structure_in_HSE06": {"in_words": "One Si lies 0.64 Å from an 8-fold site of Hf, with 5 O at 1.74 to 1.87 Å and 1 Si at 2.54 Å.", "atoms_as_element_x_y_z_spin": ["Si 0.00 0.00 0.00 0.00", "O 0.02 0.98 -1.43 0.00", "O -1.75 -0.19 0.10 0.00", "O 1.78 -0.20 0.15 0.02", "O 0.02 1.54 0.93 0.00", "O 0.02 -1.34 -1.30 0.00", "O 0.03 -2.27 0.96 0.01", "Si 0.02 -0.26 -2.53 0.00", "O -1.26 -0.27 2.64 0.09", "O 1.31 -0.28 2.74 0.75"]}, "spin_on_all_atoms_by_element": {"HSE06": {"Hf": -0.01, "O": 1.03, "Si": -0.02}, "DD-PBE0": {"Hf": -0.01, "O": 1.03, "Si": -0.02}, "r²SCAN": {"Hf": -0.01, "O": 1.04, "Si": -0.02}, "PBEsol": {"Hf": -0.01, "O": 1.02, "Si": -0.01}}, "isotopes": {"²⁹Si": {"I": "1/2", "γ/2π_MHz/T": -8.465, "natural_abundance_percent": 4.6832, "tests_on_radicals": {"with s-like spin": {"all_electron_a_in_HSE06_MHz": -416, "VASP's_error_percent": {"HSE06": 1, "r²SCAN": -5, "PBEsol": 2}}, "with pure p spin": {"all_electron_a_in_HSE06_MHz": -145, "VASP's_error_percent": {"HSE06": 3, "r²SCAN": -15, "PBEsol": 8}}, "VASP's_error_in_b_in_HSE06_percent": -1}}, "¹⁷O": {"I": "5/2", "γ/2π_MHz/T": -5.774, "Q_barn": -0.0256, "natural_abundance_percent": 0.038, "tests_on_radicals": {"with s-like spin": {"all_electron_a_in_HSE06_MHz": -275, "VASP's_error_percent": {"HSE06": 3, "r²SCAN": 15, "PBEsol": 6}}, "with pure p spin": {"all_electron_a_in_HSE06_MHz": -58.8, "VASP's_error_percent": {"HSE06": 5, "r²SCAN": 69, "PBEsol": 19}}, "VASP's_error_in_b_in_HSE06_percent": 2}}, "¹⁷⁷Hf": {"I": "7/2", "γ/2π_MHz/T": 1.728, "Q_barn": 3.37, "natural_abundance_percent": 18.6, "tests_on_radicals": {"with pure d spin": "none", "with s-like spin": {"all_electron_a_in_HSE06_MHz": 511, "VASP's_error_percent": {"HSE06": 10, "r²SCAN": 10, "PBEsol": 12}}, "VASP's_error_in_b_in_HSE06_percent": -7}}}, "about_the_shells": "No symmetry was imposed on the runs. The approximate point group has those of the crystal's operations that keep the nearby atoms within 0.07 Å (0.2 Å in a flexible network, if its bonds match), and the main spins and their couplings within 15%, in HSE06 or on a mesh if one was run. Spins and tensors are averaged over it, since the supercell and its k-point often have less symmetry than the defect. Where they split like nuclei by more than that, the group found is too low. A shell is the nuclei of one element that lie about as far from the defect's middle and whose principal values match within about 5% of the largest, by symmetry or by chance. Its values are their mean, and its place, neighbours and axis are those of one of them. Only the defect's own atoms, those with the most spin and the most strongly coupled are given, and none that lies nearly as close to the defect's image in the next cell. The values are for one frozen structure, whose spin can be gathered on fewer atoms than ESR finds. A real centre that hops or tunnels between like distortions shows their average, and one on another of the host's sites may differ.", "approximate_point_group": "C1", "shells": [{"nucleus": "²⁹Si", "count": 1, "role": "the defect's own", "place_Å": "0.00 0.00 0.00", "from_the_nearest_atom_with_the_most_spin_Å": 3.05, "neighbours": "5 O at 1.74 to 1.87 Å and 1 Si at 2.54 Å", "spin_on_each_atom": {"HSE06": -0.002, "DD-PBE0": -0.002, "r²SCAN": -0.002, "PBEsol": -0.001}, "isotropic_a_MHz": {"HSE06": 0.75, "DD-PBE0": 0.71, "r²SCAN": 1.25, "PBEsol": 1.32}, "axial_b_MHz": {"HSE06": -0.39, "DD-PBE0": -0.41, "r²SCAN": -0.31, "PBEsol": -0.25}, "principal_values_in_HSE06_MHz": [1.24, 1.05, -0.04], "axis_of_b_in_HSE06": "0.44 -0.02 0.90"}, {"nucleus": "¹⁷O", "count": 1, "role": "the one with the most spin in HSE06", "place_Å": "1.31 -0.28 2.74", "neighbours": "1 Si at 1.67 Å and 1 Hf at 2.15 Å", "spin_on_each_atom": {"HSE06": 0.747, "DD-PBE0": 0.766, "r²SCAN": 0.616, "PBEsol": 0.488}, "spin_in_its_sphere_in_HSE06": {"s": 0.012, "p": 0.614}, "isotropic_a_MHz": {"HSE06": -51.1, "DD-PBE0": -52.5, "r²SCAN": -80.0, "PBEsol": -22.2}, "core's_part_of_a_in_HSE06_MHz": 97.3, "axial_b_MHz": {"HSE06": -116, "DD-PBE0": -119, "r²SCAN": -96.6, "PBEsol": -74.7}, "principal_values_in_HSE06_MHz": [-282, 65.2, 64.1], "axis_of_b_in_HSE06": "0.51 0.05 0.86", "quadrupole_coupling_eQVzz/h_MHz": {"HSE06": -12.8, "DD-PBE0": -13.2, "r²SCAN": -9.98, "PBEsol": -7.17}, "η_in_HSE06": 0.67}, {"nucleus": "¹⁷O", "count": 1, "place_Å": "-1.26 -0.27 2.64", "from_the_nearest_atom_with_the_most_spin_Å": 2.57, "neighbours": "1 Si at 1.57 Å and 1 Hf at 2.05 Å", "spin_on_each_atom": {"HSE06": 0.094, "DD-PBE0": 0.086, "r²SCAN": 0.131, "PBEsol": 0.147}, "spin_in_its_sphere_in_HSE06": {"s": 0.002, "p": 0.084}, "isotropic_a_MHz": {"HSE06": -13.3, "DD-PBE0": -13.2, "r²SCAN": -20.4, "PBEsol": -11.3}, "core's_part_of_a_in_HSE06_MHz": 13.6, "axial_b_MHz": {"HSE06": -16.3, "DD-PBE0": -15.1, "r²SCAN": -21.7, "PBEsol": -23.1}, "principal_values_in_HSE06_MHz": [-45.8, 3.14, 2.84], "axis_of_b_in_HSE06": "0.77 -0.02 -0.64", "quadrupole_coupling_eQVzz/h_MHz": {"HSE06": -3.18, "DD-PBE0": -3.23, "r²SCAN": -2.61, "PBEsol": -2.26}, "η_in_HSE06": 0.82}, {"nucleus": "²⁹Si", "count": 1, "place_Å": "-0.08 -0.28 3.67", "from_the_nearest_atom_with_the_most_spin_Å": 1.67, "neighbours": "4 O at 1.57 to 1.67 Å", "spin_on_each_atom": {"HSE06": -0.015, "DD-PBE0": -0.014, "r²SCAN": -0.017, "PBEsol": -0.011}, "spin_in_its_sphere_in_HSE06": {"s": -0.004, "p": -0.01, "d": -0.005}, "isotropic_a_MHz": {"HSE06": 28.7, "DD-PBE0": 28.8, "r²SCAN": 29.5, "PBEsol": 24.2}, "axial_b_MHz": {"HSE06": -0.85, "DD-PBE0": -0.89, "r²SCAN": -0.52, "PBEsol": -0.56}, "principal_values_in_HSE06_MHz": [29.9, 29.3, 27.0], "axis_of_b_in_HSE06": "0.94 0.00 -0.33"}, {"nucleus": "¹⁷O", "count": 1, "place_Å": "3.32 0.95 3.99", "from_the_nearest_atom_with_the_most_spin_Å": 2.67, "neighbours": "1 Si at 1.63 Å and 2 Hf at 2.13 to 2.23 Å", "spin_on_each_atom": {"HSE06": 0.039, "DD-PBE0": 0.037, "r²SCAN": 0.047, "PBEsol": 0.053}, "spin_in_its_sphere_in_HSE06": {"s": 0.001, "p": 0.036}, "isotropic_a_MHz": {"HSE06": -5.42, "DD-PBE0": -5.51, "r²SCAN": -7.05, "PBEsol": -3.52}, "core's_part_of_a_in_HSE06_MHz": 5.84, "axial_b_MHz": {"HSE06": -7.24, "DD-PBE0": -7.01, "r²SCAN": -8.26, "PBEsol": -8.61}, "principal_values_in_HSE06_MHz": [-19.9, 1.97, 1.67], "axis_of_b_in_HSE06": "0.89 0.29 0.35", "quadrupole_coupling_eQVzz/h_MHz": {"HSE06": -2.58, "DD-PBE0": -2.59, "r²SCAN": -2.41, "PBEsol": -2.33}, "η_in_HSE06": 0.79}, {"nucleus": "¹⁷O", "count": 1, "place_Å": "3.32 -1.47 3.99", "from_the_nearest_atom_with_the_most_spin_Å": 2.65, "neighbours": "1 Si at 1.63 Å and 2 Hf at 2.13 to 2.24 Å", "spin_on_each_atom": {"HSE06": 0.037, "DD-PBE0": 0.035, "r²SCAN": 0.043, "PBEsol": 0.041}, "spin_in_its_sphere_in_HSE06": {"s": 0.001, "p": 0.033}, "isotropic_a_MHz": {"HSE06": -4.96, "DD-PBE0": -5.03, "r²SCAN": -6.28, "PBEsol": -2.58}, "core's_part_of_a_in_HSE06_MHz": 5.48, "axial_b_MHz": {"HSE06": -6.83, "DD-PBE0": -6.61, "r²SCAN": -7.64, "PBEsol": -6.67}, "principal_values_in_HSE06_MHz": [-18.6, 2.01, 1.73], "axis_of_b_in_HSE06": "0.89 -0.29 0.35", "quadrupole_coupling_eQVzz/h_MHz": {"HSE06": -2.6, "DD-PBE0": -2.61, "r²SCAN": -2.43, "PBEsol": -2.44}, "η_in_HSE06": 0.79}, {"nucleus": "¹⁷O", "count": 1, "place_Å": "1.78 -0.20 0.15", "from_the_nearest_atom_with_the_most_spin_Å": 2.64, "neighbours": "2 Si at 1.69 to 1.79 Å and 1 Hf at 2.52 Å", "spin_on_each_atom": {"HSE06": 0.024, "DD-PBE0": 0.024, "r²SCAN": 0.027, "PBEsol": 0.028}, "spin_in_its_sphere_in_HSE06": {"s": 0.001, "p": 0.022}, "isotropic_a_MHz": {"HSE06": -8.67, "DD-PBE0": -8.97, "r²SCAN": -8.31, "PBEsol": -5.55}, "core's_part_of_a_in_HSE06_MHz": 3.54, "axial_b_MHz": {"HSE06": -4.64, "DD-PBE0": -4.54, "r²SCAN": -4.94, "PBEsol": -4.67}, "principal_values_in_HSE06_MHz": [-17.9, -4.08, -3.98], "axis_of_b_in_HSE06": "0.11 -0.07 0.99", "quadrupole_coupling_eQVzz/h_MHz": {"HSE06": -6.38, "DD-PBE0": -6.39, "r²SCAN": -6.18, "PBEsol": -5.99}, "η_in_HSE06": 0.86}, {"nucleus": "¹⁷⁷Hf", "count": 1, "place_Å": "3.37 -0.26 2.11", "from_the_nearest_atom_with_the_most_spin_Å": 2.15, "neighbours": "8 O at 2.06 to 2.52 Å", "spin_on_each_atom": {"HSE06": -0.01, "DD-PBE0": -0.01, "r²SCAN": -0.01, "PBEsol": -0.007}, "spin_in_its_sphere_in_HSE06": {"p": -0.001, "d": -0.01}, "isotropic_a_MHz": {"HSE06": -15.8, "DD-PBE0": -16.0, "r²SCAN": -14.5, "PBEsol": -10.7}, "axial_b_MHz": {"HSE06": 0.3, "DD-PBE0": 0.32, "r²SCAN": 0.24, "PBEsol": 0.05}, "principal_values_in_HSE06_MHz": [-16.4, -15.8, -15.2]}], "agreement_between_methods": {"about": "Each is against HSE06. The overlap is 1 − Σ|s − s′|/Σ(|s| + |s′|) over all atoms, and is 1 where their spins are the same. The counts and the mean are over the shells above that have a principal value of 5 MHz or more in HSE06, and the mean is of the changes' sizes, in the principal value whose axis lies nearest to that of HSE06's largest. DD-PBE0 has nearly HSE06's share of exact exchange in this host, so their agreement is little test.", "DD-PBE0": {"overlap_of_the_atoms'_spins": 0.98, "shells_with_the_same_sign_of_a": "7 of 7", "same_strongest_shell": true, "mean_change_in_the_largest_principal_value_percent": 2}, "r²SCAN": {"overlap_of_the_atoms'_spins": 0.87, "shells_with_the_same_sign_of_a": "7 of 7", "same_strongest_shell": true, "mean_change_in_the_largest_principal_value_percent": 13}, "PBEsol": {"overlap_of_the_atoms'_spins": 0.75, "shells_with_the_same_sign_of_a": "7 of 7", "same_strongest_shell": true, "mean_change_in_the_largest_principal_value_percent": 22}}, "host_crystal": {"space_group": "I4_1/amd", "primitive_cell_Å": ["3.2906 3.2906 2.9854", "-3.2906 -3.2906 2.9854", "3.2906 -3.2906 -2.9854"], "supercell_matrix": [[3, 1, 1], [-1, 0, 2], [-2, -3, -2]], "nearest_image_Å": 13.7}, "run_times": ["a rough start in PBEsol or PBEsol+U, an HSE06 relaxation, and the couplings in HSE06 and then in the three other methods, in VASP (180 atoms): 14,303 s on 16 vCPUs (AMD EPYC)."]}